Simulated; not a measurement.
{"formula": "Na3LiTc2O6", "space_group": "C2/m", "property": "refractive index and optical absorption", "method": {"name": "r²SCAN by independent particles, moved to HSE06's gap, without excitons, local fields, phonons or spin–orbit coupling", "program": "dft", "known_error": "We have no test on magnets, and in our tests on 54 other crystals with direct gaps over 1.2 eV, it missed the refractive index measured below the gap by 3% on average."}, "notes": ["In a magnet one shift for all transitions is crude, and those within an ion's own shell, which colour many such crystals, are missing.", "The onsets share the error of HSE06's gap. In our one test on a magnet of a 4d or 5d metal HSE06's gap was about 2 eV wider than the measured one, and in 44 magnetic insulators of 3d metals it missed by 0.7 eV on average.", "Coordinates of k are in the reciprocal axes of the conventional cell.", "The remaining notes are on the crystal's structure and ground state.", "r²SCAN can choose the wrong magnetic order, or give one to a crystal that really has none."], "caution": "The crystal's structure or ground state is in some doubt; see the notes after the results.", "structure": {"cell": {"a": 5.272, "b": 9.142, "c": 5.608, "beta": 108.23}, "sites": [["Na", "2a", 0, 0, 0], ["Na", "4g", 0, 0.3412, 0], ["Li", "2d", 0, 0.5, 0.5], ["Tc", "4h", 0, 0.1674, 0.5], ["O", "4i", 0.2195, 0, 0.7054], ["O", "8j", 0.2442, 0.325, 0.7077]], "relaxed_in": "r²SCAN", "starting_structure": "a calculated one from the Open Quantum Materials Database"}, "values": {"refractive_index_at_long_wavelengths": 2.08, "electronic_permittivity": 4.31, "refractive_index_at_589_nm": 2.15, "refractive_index_at_589_nm_by_polarisation": {"perpendicular to the ab plane": 1.99, "along b": 2.23, "along a": 2.24}, "birefringence_at_long_wavelengths": 0.202, "birefringence_at_589_nm": 0.249, "abbe_number": 17, "onset_of_direct_absorption_at_1_per_μm_eV": 3.6, "onset_above_band_gap_eV": 0.09, "onset_of_direct_absorption_at_10_per_μm_eV": 3.66, "direct_absorption_at_589_nm_per_μm": 0, "efficiency_of_an_ideal_solar_cell_0.5_μm_thick_by_direct_absorption_percent": 0.9}, "ground_state": {"method": "r²SCAN", "program": "dft", "energy_above_hull_meV_per_atom": 0, "magnetic_order": "antiferromagnetic"}, "notes_on_the_results": {"notes": ["Every transition is moved up by 1.37 eV, which makes the least direct gap 3.60 eV, as in HSE06. The band gap in HSE06 is 3.51 eV, and without phonons nothing is absorbed between the two.", "The transition across r²SCAN's least direct gap, at a point near k = (0.23, 1, −0.1), is forbidden or nearly so: its Kane energy 2|p|²/m is under 0.01 eV. No transition at that point up to 3.0 eV higher has a mean Kane energy of 1 eV. But absorption is strong just above that gap, so the transition across the least direct gap doesn't describe the edge.", "The polarisations' onsets lie close together: their spread, from where one reaches 1 per μm to where all do, is 0.02 eV.", "Up to 11 eV, the mean ε₂, smoothed by 0.1 eV, has peaks of 4.9 at 3.8 eV, 5.2 at 5.9 eV, 6.8 at 7.7 eV and 8.2 at 8.5 eV.", "The remaining notes are on the crystal's structure and ground state.", "Without a U, the gap in r²SCAN of a compound with moments on an open d shell can be several times too narrow."]}, "run_times": {"this_property": ["HSE06 single point with band energies (12 atoms, 4×4×4 k-mesh, bands at 4 k-points, spin-polarised): 26 s on 16 vCPUs (AMD EPYC).", "r²SCAN single point with independent-particle optics (12 atoms, 288 k-points, 89 bands, k·p interpolation between the k-points, spin-polarised): 2.0 min on 16 vCPUs (Intel Xeon).", "r²SCAN single point with independent-particle optics (12 atoms, 288 k-points, 1 k-point for the optics, 27 empty bands, spin-polarised): 26 s on 16 vCPUs (AMD EPYC).", "Together these used 46 vCPU-minutes."]}}